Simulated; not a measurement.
{"formula": "KCrTeO6", "space_group": "P312", "property": "magnetic ground state among collinear orders", "method": {"name": "r²SCAN", "program": "dft", "known_error": "On insulators without a U in our tests, it told rightly whether a magnet has a net moment or is an antiferromagnet in 124 of 135, missed measured ordered moments by 0.4 μB on average, and gave an order to 9 of 22 that really have none. Its competing phases and elements may have used any of our builds. Put on one zero, their energies agreed within 0.13 meV per atom in nine of ten, but about one magnetic run in fifty ended in another state."}, "notes": ["The moments are spins alone, and a site's is that within a sphere whose radius is about 0.4 of its atom's shortest bond.", "The values with spin–orbit coupling rest on a further run, with no atom moved and the spins started along c. All the others leave it out.", "The nearest spins form triangles, whose three spins can't all be opposed. So a non-collinear order, which this search leaves out, may be lower."], "caution": "Some of these results are doubtful; see the notes after them.", "values": {"magnetic_order": "antiferromagnetic", "kind_of_order_is_decided_in_this_method": true, "net_moment_μB_per_formula_unit": 0.0, "site_moments_μB": {"Cr": [0.94, -0.94]}, "with_spin_orbit": {"sizes_of_spin_moments_μB": {"Cr": 0.94}}, "without_it_on_the_same_k_points": {"sizes_of_spin_moments_μB": {"Cr": 0.94}}, "list_of_orders": [{"order": "the ground state's order (spins opposed in 2/3 of the Cr–Cr pairs at 5.09 Å and all at 5.93 Å)", "energy_meV_per_magnetic_atom": -2.4}, {"order": "spins opposed in 2/3 of the Cr–Cr pairs at 5.09 Å and half at 5.93 Å", "energy_meV_per_magnetic_atom": -2.4}, {"order": "spins opposed in 2/3 of the Cr–Cr pairs at 5.09 Å and none at 5.93 Å", "energy_meV_per_magnetic_atom": -2.3}, {"order": "spins opposed in none of the Cr–Cr pairs at 5.09 Å and all at 5.93 Å", "energy_meV_per_magnetic_atom": -0.1}, {"order": "parallel spins", "energy_meV_per_magnetic_atom": 0}]}, "structure": {"cell": {"a": 5.095, "c": 5.933}, "sites": [["K", "1a", 0, 0, 0], ["Cr", "1d", "1/3", "2/3", 0.5], ["Te", "1f", "2/3", "1/3", 0.5], ["O", "6l", 0.0099, 0.4052, 0.6831]], "relaxed_in": "r²SCAN", "starting_structure": "a calculated one from the Alexandria database"}, "ground_state": {"method": "r²SCAN", "program": "dft", "energy_above_hull_meV_per_atom": 89}, "notes_on_the_results": {"notes": ["By their coarse meshes of k-points, the list's energies can be several meV off.", "Spins are opposed in 2/3 of the Cr–Cr pairs at 5.09 Å and in all at 5.93 Å. The spins form alternating (101) layers, 3.5 Å apart.", "This is the lowest state found from six collinear starts. The list's distances and energies, per Cr, are from rougher runs with fewer k-points, on the structure relaxed from parallel spins. With the full k-points, and relaxed only where that promised a gain, this state lies 2.4 meV per Cr below parallel spins. Relaxing this order promised next to no gain, so its structure is the one to which the parallel start relaxed. The list leaves out the state without moments, which lies at +503.", "Without a U, the gap in r²SCAN of a compound with moments on an open d shell can be several times too narrow."]}}